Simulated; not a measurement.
{"material": "Au₅Sn", "family": "alloyed compounds of solder joints and wire bonds", "design": {"compound": "Au5Sn", "pad_additive": "none", "pad_percent": 10, "solder_additive": "none", "solder_percent": 50}, "formula": "Au5Sn", "started_from": "a measured structure of the plain compound (Osada et al., Transactions of the Japan Institute of Metals, 1974; Crystallography Open Database 1510571)", "space_group_of_that_start": "R32", "method": "r²SCAN, at 0 K, with the cell and atoms relaxed and without spin–orbit coupling", "check_against_measurements": {"summary": "For plain compounds the change of volume passed its check against diffraction, where differences between two missed by 1.6 percentage points (root mean square, 106 crystals), or 2.1 for those of Fe and Co (19). So did an additive's effect on it in alloys without Fe or Co, missing by 0.8 in 10 series. The heat was compared with calorimetry on 52 crystals, and on 11 additions, whose effects it missed by 3.7 kJ for each mole of atoms, against a bar of 2.5, and the energy above rivals is unchecked.", "properties": {"change of volume": {"bar": "missed, with an error in an additive's effect of 1.01 percentage points in alloys with Fe or Co, the only ones that missed, against a bar of 1 and 1.7 for predicting no change", "least_change_taken_as_resolved": "2.2 percentage points"}, "heat of reaction": {"bar": "missed, with an error in a change of 11 kJ for each mole of atoms, against a bar of 8 and 27 for predicting no change", "least_change_taken_as_resolved": "11.1 kJ/mol of atoms"}}}, "warnings": "The compound is in the lowest of the ordered structures that were tried, which isn't always the one that is known, and it may form only when hot or under pressure. Most measured compounds of Cu, Ni, Fe and Co give out more heat than is calculated, so a positive heat needn't mean that one doesn't form. The rivals are the elements and a list of binary compounds, calculated in the same way, with no solid solutions or ternary compounds. Phonons aren't tested.", "volume_change_on_forming_from_the_solid_elements_percent": -4.27, "heat_of_formation_kJ_per_mole_of_atoms": -2.69, "energy_above_its_rivals_kJ_per_mole_of_atoms": 3.51, "rivals_lowest_mixture_by_shares_of_the_atoms": {"Au": 0.667, "AuSn": 0.333}, "largest_move_of_an_atom_on_relaxing_angstrom": 0.01, "largest_strain_of_the_cells_shape_percent": 0.1, "passes_the_test_of_stability": true, "test_of_stability": "On relaxing, no atom moves by over 0.6 Å and the cell's shape strains by at most 12%. The crystal also lies at most 5 kJ for each mole of atoms above its rivals, or, if the compound without additives already lies above its own rivals, at most 5 kJ more than that.", "volume_cubic_angstrom_per_atom": 18.389, "density_g_per_cm3": 16.609, "structure_before_relaxing": {"cell_angstrom": [[2.546, 1.4699, 4.7777], [-2.546, 1.4699, 4.7777], [0.0, -2.9399, 4.7777]], "symbols": ["Au", "Au", "Au", "Au", "Au", "Sn"], "fractional_positions": [[0.1693, 0.1693, 0.1693], [0.8307, 0.8307, 0.8307], [0.6737, 0.3263, -0.0], [0.0, 0.6737, 0.3263], [0.3263, 0.0, 0.6737], [0.5, 0.5, 0.5]]}, "structure_after_relaxing": {"cell_angstrom": [[2.571, 1.4844, 4.8182], [-2.571, 1.4844, 4.8182], [-0.0, -2.9688, 4.8182]], "symbols": ["Au", "Au", "Au", "Au", "Au", "Sn"], "fractional_positions": [[0.16975, 0.16975, 0.16975], [0.83025, 0.83025, 0.83025], [0.67199, 0.32801, 0.0], [0.0, 0.67199, 0.32801], [0.32801, 0.0, 0.67199], [0.5, 0.5, 0.5]]}, "unused_percentage": "Where the design's additive is \"none\", nothing is added, and the percentage beside it has no effect.", "run_times": ["r²SCAN relaxation of the cell, 2 runs (6 atoms): 140 to 243 s each on 4 vCPUs (Intel Xeon).", "r²SCAN bands in the DFT code (6 atoms): 20 s on 16 vCPUs (AMD EPYC)."]}